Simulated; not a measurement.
{"formula": "RbNa5P2", "space_group": "Immm", "property": "orbital make-up of the electronic states", "method": {"name": "r²SCAN+rVV10, with Löwdin's projections of the states", "program": "our DFT code", "known_error": "In our tests on 61 crystals, our DFT code and VASP agreed within 0.05 eV on a centre and 1 point on a share nine times in ten, but another choice of orbitals often changes a share by 10 to 60% of itself, and typically moves a centre by 0.1 eV, or by 0.3 for an early metal's d and 0.7 for a metal's p."}, "notes": ["Our DFT code projects the states on free atoms' orbitals, made orthogonal by Löwdin's method, and our own script averages over energy, so counts and shares are approximate.", "A shell's centre is the mean energy of the middle 80% of its filled states, over all its element's atoms, and its marks are the means around their 10% and 90% points. Its count includes its share of the bonds, so a formally empty shell has one too.", "Energies are from the valence-band top, and states are counted down to −17 eV. A shell may have gaps between its marks, so its centre is a mean and needn't be a level. Weight in a distant band can pull a mark far out, and the centre too.", "The shares of the highest filled and the lowest empty state are means over any states that are degenerate with them. Those within 0.3 eV can differ, since a flatter band nearby can outweigh that state.", "These states are calculated without spin–orbit coupling, which would split Rb 4p."], "caution": "Some of these results are doubtful; see the notes after them.", "values": {"filled_shells": {"Rb 4p": {"electrons_per_atom": 6.0, "centre_eV": -12.01, "lower_mark_eV": -12.2, "upper_mark_eV": -11.9}, "P 3p": {"electrons_per_atom": 4.7, "centre_eV": -0.75, "lower_mark_eV": -1.6, "upper_mark_eV": -0.2}}, "shares_within_0.3_eV_of_the_valence_band_top_percent": {"P 3p": 95, "the rest": 5}, "shares_within_0.3_eV_of_the_conduction_band_bottom_percent": {"P 3p": 26, "the rest": 74}, "shares_of_the_highest_filled_state_percent": {"P 3p": 97, "the rest": 3}, "shares_of_the_lowest_empty_state_percent": {"P 3p": 9, "the rest": 91}}, "structure": {"cell": {"a": 4.864, "b": 8.689, "c": 11.214}, "sites": [["Rb", "2a", 0, 0, 0], ["Na", "2d", 0.5, 0, 0.5], ["Na", "8l", 0, 0.1765, 0.3025], ["P", "4j", 0.5, 0, 0.2557]], "relaxed_in": "r²SCAN+rVV10", "starting_structure": "a calculated one from the Alexandria database"}, "ground_state": {"method": "r²SCAN+rVV10", "program": "our DFT code", "energy_above_hull_meV_per_atom": 43, "magnetic_order": "none"}, "notes_on_the_results": {"notes": ["The highest energy at which Rb 4p holds most of the states is −11.87 eV, and the next band begins 3.30 eV above that.", "The rest of the states lies in shells that aren't named, such as most elements' outer s, or in no orbital, as between the atoms. At the conduction-band bottom it is so large that the named shells are a poor description. Most metals' empty p shells aren't projected on, so their neighbours' counts and shares take in part of that weight.", "The remaining notes are on the crystal's structure and ground state.", "In r²SCAN+rVV10, a gap as narrow as this crystal's is often half the real one, or less."]}, "run_times": {"this_property": ["Our DFT code, r²SCAN+rVV10 single point with density of states (8 atoms, 7×7×7 k-mesh, 13×13×13 k-mesh for the density of states): 41 s on 16 vCPUs (Intel Xeon)."]}}